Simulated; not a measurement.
{"formula": "CoNiP6", "space_group": "C2/m", "property": "band gap", "method": {"name": "HSE06, without phonons or spin–orbit coupling", "program": "dft", "known_error": "In our tests HSE06 closed several narrow gaps, of up to 0.3 eV, and an optical one of 0.75 eV. A zero can also be false where the real crystal has a lower symmetry."}, "notes": ["The remaining notes are on the crystal's structure and ground state.", "r²SCAN puts the magnetic metals Cr, Fe and Co too low in energy beside many of their compounds, so one that has been made can seem unstable, most of all where that element is among its competing phases."], "structure": {"cell": {"a": 10.921, "b": 7.734, "c": 7.74, "beta": 134.79}, "sites": [["Co", "4e", 0.25, 0.25, 0], ["Ni", "4f", 0.25, 0.25, 0.5], ["P", "4i", 0.1455, 0, 0.2897], ["P", "4i", 0.1509, 0, 0.0062], ["P", "8j", 0.0042, 0.3561, 0.8562], ["P", "8j", 0.1441, 0.1481, 0.6481]], "relaxed_in": "r²SCAN", "starting_structure": "a calculated one from the Alexandria database"}, "values": {"band_gap_eV": 0.0}, "ground_state": {"method": "r²SCAN", "program": "dft", "energy_above_hull_meV_per_atom": 16, "band_gap_eV": 0.0, "magnetic_order": "none"}, "run_times": {"this_property": ["HSE06 single point with band energies (16 atoms, 4×4×4 k-mesh, bands at 8 k-points): 34 s on 16 vCPUs (AMD EPYC)."]}}